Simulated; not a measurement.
{"formula": "LaMgB3O7", "space_group": "Cmme", "property": "Seebeck coefficient against doping and temperature", "of": {"carriers": "electrons"}, "method": {"name": "Boltzmann equation at a constant relaxation time, on HSE06's bands with spin–orbit coupling", "program": "The DFT code and BoltzTraP2 26.3.1", "known_error": "In our only tests with gaps over 1 eV in r²SCAN, on three oxides and TiCoSb, whose gaps reach 2.2 eV, it fell short of all 14 measured coefficients, typically by a third. Our tests had bands that were fitted to HSE06's levels at fewer k-points."}, "notes": ["Each mass is that of one parabolic band with as many electrons and the same conductivity or Seebeck coefficient.", "While one sign of carrier conducts, the coefficient depends on how the relaxation time changes with energy, and not on its length. The second set of values has scattering in proportion to the density of states, which in doped crystals missed measurements by more, nearly always falling short, and sometimes had the wrong sign.", "Doping only moves the Fermi level in the static crystal's bands, which is crude at 10²¹ per cm³. Phonon drag and polarons are left out, and whether the crystal can be so doped or so heated isn't calculated.", "The remaining notes are on the crystal's structure and ground state.", "The gap in r²SCAN is typically 20 to 30% too narrow, by our tests."], "caution": "Some of these results are doubtful; see the notes after them.", "structure": {"cell": {"a": 8.055, "b": 11.858, "c": 4.594}, "sites": [["La", "4e", 0.25, 0.25, 0], ["Mg", "4c", 0, 0, 0], ["B", "4b", 0.25, 0, 0.5], ["B", "8m", 0, 0.135, 0.4589], ["O", "4g", 0, 0.25, 0.3239], ["O", "8m", 0, 0.1385, 0.7629], ["O", "16o", 0.1476, 0.0755, 0.3158]], "relaxed_in": "r²SCAN", "starting_structure": "a guess, made by putting other elements into another crystal's structure, and relaxing or resizing it with learned potentials"}, "values": {"net_doping_per_cm3": [1e+18, 1e+19, 1e+20, 1e+21], "seebeck_coefficient_microvolt_per_K": {"300 K": [-664, -466, -271, -102], "600 K": [-743, -544, -347, -156], "900 K": [-779, -581, -382, -186]}, "seebeck_coefficient_with_scattering_by_density_of_states_microvolt_per_K": {"300 K": [-623, -425, -232, -85], "600 K": [-720, -522, -326, -150], "900 K": [-777, -578, -381, -195]}, "seebeck_coefficient_by_axis_microvolt_per_K": {"a": {"300 K": [-620, -422, -224, -41], "600 K": [-675, -477, -278, -78], "900 K": [-702, -503, -304, -100]}, "b": {"300 K": [-725, -528, -337, -132], "600 K": [-766, -568, -368, -154], "900 K": [-771, -572, -372, -161]}, "c": {"300 K": [-670, -472, -276, -106], "600 K": [-748, -550, -353, -161], "900 K": [-785, -587, -388, -192]}}, "conductivity_over_relaxation_time_1e18_per_ohm_m_s": {"300 K": [0.017, 0.17, 1.7, 15], "600 K": [0.015, 0.15, 1.5, 15], "900 K": [0.015, 0.15, 1.4, 14]}, "conductivity_over_relaxation_time_by_axis_1e18_per_ohm_m_s": {"a": {"300 K": [0.0073, 0.073, 0.69, 3.7], "600 K": [0.0042, 0.042, 0.4, 2.7], "900 K": [0.0028, 0.028, 0.27, 2.0]}, "b": {"300 K": [0.0014, 0.014, 0.15, 2.2], "600 K": [0.0019, 0.019, 0.19, 2.1], "900 K": [0.0019, 0.019, 0.19, 1.8]}, "c": {"300 K": [0.042, 0.42, 4.2, 40], "600 K": [0.04, 0.4, 4.0, 39], "900 K": [0.039, 0.39, 3.9, 38]}}, "fermi_level_above_the_conduction_band_bottom_eV": {"300 K": [-0.14, -0.08, -0.01, 0.08], "600 K": [-0.33, -0.21, -0.09, 0.06], "900 K": [-0.54, -0.36, -0.17, 0.03]}, "conductivity_mass_in_electron_masses": {"300 K": [1.7, 1.7, 1.7, 1.8], "600 K": [1.8, 1.8, 1.8, 1.9], "900 K": [1.9, 1.9, 1.9, 2.0]}, "seebeck_mass_in_electron_masses": {"300 K": [3.8, 3.8, 3.7, 3.7], "600 K": [3.4, 3.4, 3.4, 3.2], "900 K": [3.0, 3.0, 3.0, 2.8]}, "highest_power_factor_over_relaxation_time_1e10_W_per_m_K2_s": {"300 K": 17, "600 K": 36, "900 K": 48}, "doping_at_that_power_factor_per_cm3": {"300 K": 5e+20, "600 K": 9e+20, "900 K": 1e+21}, "seebeck_coefficient_at_that_power_factor_microvolt_per_K": {"300 K": -144, "600 K": -168, "900 K": -186}, "gap_of_these_bands_eV": 6.09}, "ground_state": {"method": "r²SCAN", "program": "dft", "energy_above_hull_meV_per_atom": 1, "magnetic_order": "none"}, "notes_on_the_results": {"notes": ["HSE06's levels were calculated at every k-point. A rough fit to them, from r²SCAN's bands, served only to choose the first of those k-points.", "The bands have a gap of 6.09 eV, against a gap of 4.92 eV in r²SCAN with spin–orbit coupling. HSE06 places f bands only roughly, so these results would be unreliable if the narrow f bands of La lay near a band edge, which this calculation doesn't tell.", "Within 0.3 eV of their bottom, the conduction bands have minima at Γ (one valley) and at Γ (one valley, 0.05 eV higher).", "The sums count the calculated bands' states within 1.2 eV of the band edges, with BoltzTraP2's limit on the Fermi function's argument (fd._FD_XMAX) set to 60. For the second set, our script finds the mean squared velocity at each energy in bins of 0.005 meV, on up to eight randomly shifted k-meshes.", "BoltzTraP2 interpolated the bands from 129 k-points that symmetry leaves distinct, and misses further points near the edges by about 2 meV. As a check, the sums were repeated with those further points in the interpolation, with other random shifts. That changes the given tables of Seebeck coefficients and conductivities by 1% or less, with a coefficient's size taken as at least 86 μV/K and at most 500.", "The values without an axis are for grains of all orientations side by side. It can conduct under 5% as well along b as it does at best, so the coefficient there is of little use.", "The highest power factor is sought among the dopings of 10¹⁷ to 10²¹ per cm³ that give the coefficient the carriers' own sign, and leave the Fermi level within 0.5 eV of the gap. At 900 K it is still rising at one of those limits."]}, "run_times": {"this_property": ["r²SCAN+SOC single point with band energies, 5 runs (24 atoms, 54 k-points): from 9 s (bands at 8 k-points) to 36 s (bands at 81 k-points) on 16 vCPUs (AMD EPYC), summing to 1.9 min.", "Gaussian-process model of a hybrid's correction to the bands, 4 runs: 1 to 3 s each on 4 vCPUs (Intel Xeon), summing to 7 s.", "HSE06+SOC single point with band energies, 3 runs (24 atoms, 16 k-points, light settings): from 1.7 min (bands at 12 k-points) to 2.4 min (bands at 18 k-points) on 16 vCPUs (AMD EPYC), summing to 6.1 min.", "HSE06+SOC single point with band energies, 3 runs (24 atoms, 16 k-points, light settings): from 3.6 min (bands at 7 k-points) to 12 min (bands at 85 k-points) on 16 vCPUs (Intel Xeon), summing to 26 min.", "BoltzTraP2, band interpolation and Boltzmann transport, 2 runs (24 atoms, 14 bands): 27 s (129 irreducible k-points) and 28 s (161 irreducible k-points) on 4 vCPUs (AMD EPYC).", "BoltzTraP2, band interpolation and search for valleys (24 atoms, 14 bands, 129 irreducible k-points): 3 s on 4 vCPUs (AMD EPYC).", "Together these used 9.2 vCPU-hours."]}}